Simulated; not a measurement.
{"formula": "BaPt2Al", "space_group": "R-3m", "property": "orbital make-up of the electronic states", "method": {"name": "r²SCAN, with Löwdin's projections of the states", "program": "our DFT code", "known_error": "In our tests on 61 crystals, our DFT code and VASP agreed within 0.05 eV on a centre and 1 point on a share nine times in ten, but another choice of orbitals often changes a share by 10 to 60% of itself, and typically moves a centre by 0.1 eV, or by 0.3 for an early metal's d and 0.7 for a metal's p."}, "notes": ["Our DFT code projects the states on free atoms' orbitals, made orthogonal by Löwdin's method, and our own script averages over energy, so counts and shares are approximate.", "A shell's centre is the mean energy of the middle 80% of its filled states, over all its element's atoms, and its marks are the means around their 10% and 90% points. Its count includes its share of the bonds, so a formally empty shell has one too.", "Energies are from the Fermi level, and states are counted down to −12 eV, or −17 for Ba 5p and Al 3p. A shell may have gaps between its marks, so its centre is a mean and needn't be a level. Weight in a distant band can pull a mark far out, and the centre too.", "Densities of states are of both spins, and are converged to about 5%, except beside narrow peaks and in dips. Those at the Fermi level are averaged over about 0.1 eV, so beside a steep edge they take in its tail.", "The rest of the states lies in shells that aren't named, such as most elements' outer s, or in no orbital, as between the atoms. Most metals' empty p shells aren't projected on, so their neighbours' counts and shares take in part of that weight.", "The empty d shell of Ba is projected on for the shares, and not for the counts.", "The d shell of Ba is wide enough to take in part of the neighbours' states, so its weight at the Fermi level can be too high.", "These states are calculated without spin–orbit coupling, which would split Ba 5p and Pt 5d."], "values": {"filled_shells": {"Ba 5p": {"electrons_per_atom": 6.0, "centre_eV": -13.39, "lower_mark_eV": -13.6, "upper_mark_eV": -12.9}, "Pt 5d": {"electrons_per_atom": 9.2, "centre_eV": -3.08, "lower_mark_eV": -5.0, "upper_mark_eV": -1.5}, "Al 3p": {"electrons_per_atom": 2.2, "centre_eV": -3.5, "lower_mark_eV": -6.7, "upper_mark_eV": -0.7}}, "states_at_the_fermi_level_per_eV_per_atom": 0.37, "mean_states_per_eV_per_atom_in_ranges_from_the_fermi_level": {"−1.5 to 0 eV": 0.43, "−0.3 to 0 eV": 0.42, "0 to 0.3 eV": 0.35, "0 to 1.5 eV": 0.41}, "shares_at_the_fermi_level_percent": {"Al 3p": 24, "Pt 5d": 24, "Ba 5d": 23, "the rest": 29}, "states_at_the_fermi_level_per_eV_per_atom_of_its_element": {"Ba 5d": 0.34, "Pt 5d": 0.17, "Al 3p": 0.35}}, "structure": {"cell": {"a": 4.344, "c": 17.267}, "sites": [["Ba", "3a", 0, 0, 0], ["Pt", "6c", 0, 0, 0.2002], ["Al", "3b", 0, 0, 0.5]], "relaxed_in": "r²SCAN", "starting_structure": "a calculated one from the Alexandria database"}, "ground_state": {"method": "r²SCAN", "program": "our DFT code", "energy_above_hull_meV_per_atom": 38, "magnetic_order": "none"}, "notes_on_the_results": {"notes": ["Within 1.5 eV of the Fermi level the density of states, per eV and atom and averaged over about 0.1 eV, is highest (1.70) at the lower end of that range. Within 1.5 eV of the Fermi level it is lowest (0.21) at −0.50 eV.", "The remaining notes are on the crystal's structure and ground state.", "Another structure of this formula, one from Alexandria in space group Pmmn, lies 21 meV per atom below the crystal."]}, "run_times": {"this_property": ["Our DFT code, r²SCAN single point with density of states, 2 runs (4 atoms, 10×10×10 k-mesh, 18×18×18 k-mesh for the density of states): 14 to 22 s each on 16 vCPUs (Intel Xeon).", "Of these, the runs added for the analysis of the shells (methods run: r²SCAN) used 5.9 vCPU-minutes.", "Of these, the runs added for the analysis of the Fermi level (methods run: r²SCAN) used 3.7 vCPU-minutes.", "A calculation may also rest on runs that weren't added for it."]}}